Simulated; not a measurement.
{"property": "segregation of a dopant, solute or vacancy to a planar fault", "host": "Al", "host_structure": "fcc", "fault": "coherent twin boundary on (1 1 1)", "guest": "W on a site of Al", "series": ["Guests on sites of Al at the coherent twin boundary on (1 1 1) in fcc Al"], "definition": "A segregation energy is that of the cell with the guest at a site, less that with it at the reference, 9.2 Å from the fault's middle. A negative one means that the fault binds the guest.", "method": "r²SCAN in VASP 6.6.1, with plane waves and PAW, in a fixed periodic cell of 192 sites, in which the faults lie 18 Å apart and the guest 9.8 Å from its images. The learned potential PET-MAD, which knows no charge, relaxed 15 starts, with the guest or its neighbours pushed off each site. r²SCAN relaxed every atom, from each ideal site, with no shake to break a start's symmetry. It took the PAW files Al and W_sv_GW, and our own optimiser moved the atoms. Any Bader charges are critic2's, on VASP's grid, and any moments are within the PAW spheres. The plane waves had a cutoff of 400 eV, with Gaussian smearing of 0.2 eV, and energies are taken to zero width. It was relaxed on 4×4×1 k-points, and its energy is on 10×10×2. Each final structure was run with and without spin, on the coarser mesh, and the lower state kept. PBEsol and RPBE repeated the main sites as single points on r²SCAN's structures, at 400 and 400 eV. The structures were scaled by 1.007 for PBEsol and 1.018 for RPBE, which brings the pure host to that functional's own volume. There is no spin–orbit coupling, and no vibration or temperature. Neighbours are listed out to 3.44 Å, or to 1.22 times the nearest one's distance if that is more. The clean fault's and the perfect crystal's values are from smaller cells, with their own meshes and cutoffs.", "known_errors": "No segregation energy has been checked directly. The changes that they imply in an intrinsic fault's energy missed their check against four measured alloys of Cu and Ag, with 5 to 10% of solute: all fell, as measured, but the median error was 75% (8 mJ/m²), and the three of Cu fell too far. Wider or longer cells, or denser k-meshes, moved the energies of ten substitutional solutes in nonmagnetic elemental metals by 0.005 eV (5%) on average, and at most by 0.02. Larger cells weren't tried in compounds. A search with three times the starts and no symmetry changed one of 13 cases drawn at random, none of them an interstitial, by over 0.01 eV. That was Ni in TiN, by 0.06, which can leave its site in several directions. A metal's expansion is an estimate, corrected by the finer mesh's stress and a guessed stiffness, and can differ by 0.05 Å from its relaxed structure's. Any checks and tests that are quoted were made in another program, our DFT code, on like cells. On six nonmagnetic solutes in metals, the two programs' segregation energies differed on average by 0.005 eV (6%) in r²SCAN, and 0.006 (9%) in PBEsol and RPBE.", "doubts": ["Some of these results are doubtful; see the notes after them."], "segregation_energy_on_the_site_nearest_the_fault's_middle_eV": {"r2SCAN": -0.066, "PBEsol": -0.053, "RPBE": -0.053}, "agreement": "The methods agree on the sign. They span 0.013, or 23% of their mean size.", "sites": [{"height_ang": 0.0, "segregation_energy_eV": {"r2SCAN": -0.066, "PBEsol": -0.053, "RPBE": -0.053}, "r2SCAN": {"without_the_guest": {"stacking": "hexagonal", "neighbours_ang": "6 Al at 2.821, 6 Al at 2.838"}, "neighbours_ang": "6 Al at 2.768, 6 Al at 2.779", "move_off_the_site_ang": 0.0, "bader_charge_e": -3.7, "segregation_on_the_coarser_mesh_eV": -0.09}}, {"height_ang": -2.32, "segregation_energy_eV": {"r2SCAN": 0.204, "PBEsol": 0.231, "RPBE": 0.233}, "r2SCAN": {"without_the_guest": {"stacking": "cubic", "neighbours_ang": "9 Al at 2.820, 3 Al at 2.838"}, "neighbours_ang": "3 Al at 2.764, 6 Al at 2.774, 3 Al at 2.793", "move_off_the_site_ang": 0.06, "bader_charge_e": -3.7, "segregation_on_the_coarser_mesh_eV": 0.176}}, {"height_ang": -4.62, "segregation_energy_eV": {"r2SCAN": 0.041}, "r2SCAN": {"without_the_guest": {"stacking": "cubic", "neighbours_ang": "9 Al at 2.820, 3 Al at 2.824"}, "neighbours_ang": "3 Al at 2.754, 9 Al at 2.772", "move_off_the_site_ang": 0.02, "bader_charge_e": -3.9, "segregation_on_the_coarser_mesh_eV": 0.0}}, {"height_ang": -6.93, "segregation_energy_eV": {"r2SCAN": 0.068}, "r2SCAN": {"without_the_guest": {"stacking": "cubic", "neighbours_ang": "12 Al at 2.822"}, "neighbours_ang": "6 Al at 2.768, 6 Al at 2.773", "move_off_the_site_ang": 0.0, "bader_charge_e": -3.8, "segregation_on_the_coarser_mesh_eV": 0.071}}, {"height_ang": -9.24, "role": "the reference", "stands_at_eV": 0.0, "r2SCAN": {"without_the_guest": {"stacking": "cubic", "neighbours_ang": "12 Al at 2.821"}, "neighbours_ang": "6 Al at 2.768, 6 Al at 2.773", "move_off_the_site_ang": 0.0, "bader_charge_e": -3.9}}], "change_in_the_fault's_energy_for_each_percent_of_those_sites_mJ_per_m2": {"about": "It's an estimate for dilute guests spread at random, with no segregation. One part sums the energies on the 5 atomic planes of Al nearest the fault, and is uncertain by about 7.9, from the reference alone. The other is from the clean fault's energies in our DFT code under biaxial strains of ±2%, as each per cent changes the lattice by −0.059%, taken as alike along all axes.", "r2SCAN": 9.8, "its_parts": {"from_the_sites": 9.9, "from_the_lattice": 0.0}}, "relaxation_volume_at_the_reference_from_the_cell's_pressure_r2SCAN_ang3": -2.8, "clean_fault_r2SCAN": {"energy_mJ_per_m2": 64.7, "expansion_along_the_normal_ang": 0.02, "volume_for_each_site_ang3": 15.91}, "perfect_crystal_r2SCAN": {"space_group": "Fm-3m (225)", "unstrained_cell_to_which_the_indices_refer": {"a_ang": 3.989, "b_ang": 3.989, "c_ang": 3.989, "alpha": 90.0, "beta": 90.0, "gamma": 90.0}, "bulk_modulus_at_fixed_shape_and_sites_GPa": 93}, "structures_r2SCAN": {"about": "The atoms are those nearest the guest, in Å from it, with z along the fault's normal.", "cell_ang": [[8.462, -4.885, 0.0], [0.0, 9.771, 0.0], [0.0, 0.0, 36.941]], "at_a_height_of_0.0_ang": ["W 0.000 0.000 0.000", "Al -1.385 0.800 -2.259", "Al -1.385 0.800 2.259", "Al 0.000 -1.600 -2.259", "Al 0.000 -1.600 2.259", "Al 1.385 0.800 -2.259", "Al 1.385 0.800 2.259", "Al 1.365 2.421 0.000", "Al 2.779 -0.028 0.000", "Al -1.414 -2.393 0.000", "Al 1.414 -2.393 0.000", "Al -2.779 -0.028 0.000", "Al -1.365 2.421 0.000", "Al -2.878 -1.661 -2.336", "Al -2.878 -1.661 2.336", "Al 2.878 -1.661 -2.336", "Al 2.878 -1.661 2.336", "Al 0.000 3.323 -2.336", "Al 0.000 3.323 2.336", "Al 4.195 0.788 -2.310", "Al 4.195 0.788 2.310", "Al -2.780 3.239 -2.310", "Al -2.780 3.239 2.310", "Al -1.415 -4.027 -2.310", "Al -1.415 -4.027 2.310", "Al 1.415 -4.027 -2.310", "Al 1.415 -4.027 2.310", "Al 2.780 3.239 -2.310", "Al 2.780 3.239 2.310", "Al -4.195 0.788 -2.310"], "at_the_reference": ["W 0.000 0.000 0.000", "Al 1.387 0.801 -2.258", "Al -1.387 -0.801 2.258", "Al 1.387 -0.801 2.258", "Al 0.000 -1.601 -2.258", "Al 0.000 1.601 2.258", "Al -1.387 0.801 -2.258", "Al 1.387 2.402 0.000", "Al 2.773 0.000 0.000", "Al -1.387 -2.402 0.000", "Al 1.387 -2.402 0.000", "Al -2.773 0.000 0.000", "Al -1.387 2.402 0.000", "Al 2.869 1.657 2.313", "Al -2.869 -1.657 -2.313", "Al 0.000 -3.313 2.313", "Al 2.869 -1.657 -2.313", "Al -2.869 1.657 2.313", "Al 0.000 3.313 -2.313", "Al -4.196 -0.791 2.297", "Al 2.783 3.238 -2.297", "Al -2.783 -3.238 2.297", "Al 4.196 0.791 -2.297", "Al -1.413 -4.029 -2.297", "Al 2.783 -3.238 2.297", "Al 1.413 -4.029 -2.297", "Al 4.196 -0.791 2.297", "Al -4.196 0.791 -2.297", "Al -1.413 4.029 2.297", "Al -2.783 3.238 -2.297"]}, "notes_on_the_results": {"doubts": ["The two farthest sites differ by 0.068 eV, or 33% of the largest energy near the fault, so the reference is that uncertain."]}, "run_times": ["r²SCAN relaxation of the perfect crystal, in VASP (1 atoms): 258 s on 16 vCPUs (AMD EPYC).", "r²SCAN relaxation of a fault, with single points of it and of the perfect crystal, in VASP (16 atoms): 1,008 s on 32 vCPUs (AMD EPYC).", "a search of a guest's sites and forms on the learned potential PET-MAD (192 atoms): 74 s on 16 vCPUs (AMD EPYC).", "r²SCAN runs of the wide cell without a guest, in VASP, 2 runs (192 atoms): 3,019 to 6,340 s each on 32 vCPUs (AMD EPYC).", "r²SCAN relaxation and single point of a guest at one site, in VASP, 5 runs (192 atoms): 5,864 to 16,091 s each on 32 vCPUs (AMD EPYC).", "PBEsol search for the perfect crystal's volume, in VASP (1 atoms): 50 s on 16 vCPUs (AMD EPYC).", "PBEsol single points on r²SCAN's structures, in VASP, 3 runs (192 atoms): 3,623 to 7,847 s each on 32 vCPUs (AMD EPYC).", "RPBE search for the perfect crystal's volume, in VASP (1 atoms): 55 s on 16 vCPUs (AMD EPYC).", "RPBE single points on r²SCAN's structures, in VASP, 3 runs (192 atoms): 2,962 to 8,339 s each on 32 vCPUs (AMD EPYC, Intel Xeon)."]}